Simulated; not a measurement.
{"formula": "Cs2PtCl4", "space_group": "P4/mmm", "property": "Seebeck coefficient against doping and temperature", "of": {"carriers": "electrons"}, "method": {"name": "Boltzmann equation at a constant relaxation time, on r²SCAN's bands with spin–orbit coupling and without rVV10", "program": "The DFT code and BoltzTraP2 26.3.1", "known_error": "In our only tests with gaps over 1 eV in r²SCAN, on three oxides and TiCoSb, whose gaps reach 2.2 eV, it fell short of all 14 measured coefficients, typically by a third."}, "notes": ["BoltzTraP2 interpolated the bands from 63 k-points that symmetry leaves distinct, and misses further points near the edges by about 1 meV.", "Each mass is that of one parabolic band with as many electrons and the same conductivity or Seebeck coefficient.", "While one sign of carrier conducts, the coefficient depends on how the relaxation time changes with energy, and not on its length. The second set of values has scattering in proportion to the density of states, which in doped crystals missed measurements by more, nearly always falling short, and sometimes had the wrong sign.", "The highest power factor is sought among the dopings of 10¹⁷ to 10²¹ per cm³ that give the coefficient the carriers' own sign, and leave the Fermi level within 0.5 eV of the gap.", "Doping only moves the Fermi level in the static crystal's bands, which is crude at 10²¹ per cm³. Phonon drag and polarons are left out, and whether the crystal can be so doped or so heated isn't calculated.", "The remaining notes are on the crystal's structure and ground state.", "In our tests on compounds of Rh, Ir, Pd, Pt or Au with oxygen or a halogen, the gap in r²SCAN+rVV10 was typically 30 to 50% narrower than HSE06's, which may itself be too wide.", "With spin–orbit coupling a gap in r²SCAN+rVV10 is usually too narrow, so it needn't be nearer the real one than the gap without."], "caution": "Some of these results are doubtful; see the notes after them.", "structure": {"cell": {"a": 7.274, "c": 4.703}, "sites": [["Cs", "2e", 0, 0.5, 0.5], ["Pt", "1a", 0, 0, 0], ["Cl", "4j", 0.2251, 0.2251, 0]], "relaxed_in": "r²SCAN+rVV10", "starting_structure": "a calculated one from the Materials Project"}, "values": {"net_doping_per_cm3": [1e+18, 1e+19, 1e+20, 1e+21], "seebeck_coefficient_microvolt_per_K": {"300 K": [-603, -405, -214, -51], "600 K": [-674, -476, -278, -89], "900 K": [-707, -508, -310, -112]}, "seebeck_coefficient_with_scattering_by_density_of_states_microvolt_per_K": {"300 K": [-552, -355, -176, -39], "600 K": [-642, -444, -250, -68], "900 K": [-680, -482, -284, -88]}, "seebeck_coefficient_by_axis_microvolt_per_K": {"a": {"300 K": [-604, -406, -214, -51], "600 K": [-675, -476, -279, -90], "900 K": [-707, -509, -310, -113]}, "c": {"300 K": [-535, -336, -141, 8], "600 K": [-595, -397, -199, -13], "900 K": [-631, -433, -234, -38]}}, "conductivity_over_relaxation_time_1e18_per_ohm_m_s": {"300 K": [0.022, 0.22, 2.2, 19], "600 K": [0.02, 0.2, 2.0, 17], "900 K": [0.018, 0.18, 1.7, 15]}, "conductivity_over_relaxation_time_by_axis_1e18_per_ohm_m_s": {"a": {"300 K": [0.033, 0.33, 3.2, 28], "600 K": [0.03, 0.3, 2.9, 25], "900 K": [0.026, 0.26, 2.6, 22]}, "c": {"300 K": [0.00087, 0.0085, 0.069, 0.15], "600 K": [0.00043, 0.0042, 0.037, 0.14], "900 K": [0.00026, 0.0026, 0.024, 0.11]}}, "fermi_level_above_the_conduction_band_bottom_eV": {"300 K": [-0.12, -0.06, 0.01, 0.15], "600 K": [-0.29, -0.17, -0.04, 0.14], "900 K": [-0.48, -0.3, -0.12, 0.12]}, "conductivity_mass_in_electron_masses": {"300 K": [1.3, 1.3, 1.3, 1.5], "600 K": [1.4, 1.4, 1.4, 1.7], "900 K": [1.6, 1.6, 1.6, 1.9]}, "seebeck_mass_in_electron_masses": {"300 K": [2.3, 2.3, 2.3, 1.7], "600 K": [2.0, 2.0, 2.0, 1.6], "900 K": [1.7, 1.7, 1.7, 1.4]}, "highest_power_factor_over_relaxation_time_1e10_W_per_m_K2_s": {"300 K": 11, "600 K": 20, "900 K": 24}, "doping_at_that_power_factor_per_cm3": {"300 K": 2e+20, "600 K": 3e+20, "900 K": 4e+20}, "seebeck_coefficient_at_that_power_factor_microvolt_per_K": {"300 K": -157, "600 K": -175, "900 K": -185}, "gap_of_these_bands_eV": 2.08}, "ground_state": {"method": "r²SCAN+rVV10", "program": "dft", "energy_above_hull_meV_per_atom": 45, "magnetic_order": "none"}, "notes_on_the_results": {"notes": ["The bands have a gap of 2.08 eV, against a gap of 2.38 eV without spin–orbit coupling.", "Within 0.3 eV of their bottom, the conduction bands have minima at M (one valley). Valleys with a barrier of under 15 meV between them count as one.", "The values without an axis are for grains of all orientations side by side. It can conduct under 5% as well along c as it does at best, so the coefficient there is of little use.", "The remaining notes are on the crystal's structure and ground state.", "The crystal's relaxation began in space group Cmcm with 14 atoms in the primitive cell, and ended within 0.03 Å of the higher symmetry of space group P4/mmm."]}, "run_times": {"this_property": ["r²SCAN single point, 2 runs (7 atoms): 8 s (48 k-points) and 9 s (144 k-points) on 4 vCPUs (AMD EPYC).", "r²SCAN single point with band energies, 2 runs (7 atoms, 48 k-points): 6 s (bands at 3 k-points) and 10 s (bands at 33 k-points) on 4 vCPUs (AMD EPYC).", "r²SCAN+SOC single point with band energies, 2 runs (7 atoms, 48 k-points): 11 s (bands at 26 k-points) and 30 s (bands at 65 k-points) on 16 vCPUs (Intel Xeon).", "BoltzTraP2, band interpolation and Boltzmann transport (7 atoms, 5 bands, 63 irreducible k-points): 4 s on 4 vCPUs (AMD EPYC).", "BoltzTraP2, band interpolation and search for valleys (7 atoms, 5 bands, 63 irreducible k-points): 2 s on 4 vCPUs (AMD EPYC).", "Together these used 14 vCPU-minutes."]}}